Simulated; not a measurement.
{"material": "amorphous Si₆₃Y₃₇ oxynitride with 32% N", "nominal_atomic_percent": {"N": 19.52, "O": 41.49, "Si": 24.56, "Y": 14.43}, "how_its_cells_were_made": "The learned potential PET-MAD-S 1.6 cooled 6 melts of about 100 atoms (starting temperature 3800 to 4300 K) at 83 to 94 K/ps, with its pressure corrected to DFT's, to 45% of their starting temperature, and then to 300 K in a few ps. VASP, in r²SCAN+rVV10 without spin, then relaxed each glass's atoms and volume at 0 K. Springs kept the hot anions from pairing. So fast a quench leaves more disorder than a real glass has, and the composition may really crystallise or unmix.", "cell": "Number 1 of 6. One cell's values scatter about the glass's.", "atoms_in_the_cell": {"N": 20, "O": 41, "Si": 25, "Y": 14}, "structure": {"method": "A learned potential's quench, last relaxed in r²SCAN+rVV10 by our DFT code.", "cubic_cell_side_angstrom": 10.846, "positions_angstrom": {"N": [[4.1, 5.06, 8.07], [6.91, 4.48, 7.91], [3.46, 7.18, 9.83], [9.27, 7.43, 1.22], [4.59, 2.25, 7.17], [5.57, 0.35, 1.1], [4.84, 0.51, 9.21], [3.1, 1.48, 0.53], [10.77, 1.36, 2.04], [3.64, 6.32, 2.36], [9.35, 5.92, 7.53], [2.92, 2.66, 8.91], [5.88, 8.58, 9.99], [0.61, 1.42, 5.23], [8.2, 0.83, 1.05], [7.98, 6.65, 9.58], [6.11, 10.82, 6.24], [3.48, 4.39, 0.11], [9.8, 4.11, 1.35], [2.35, 0.16, 7.77]], "O": [[5.49, 5.27, 5.66], [6.65, 2.82, 0.08], [8.73, 0.69, 3.78], [0.37, 2.0, 7.88], [7.88, 9.7, 8.25], [8.47, 1.36, 8.95], [10.54, 3.84, 6.27], [4.07, 3.71, 2.77], [0.01, 3.28, 3.74], [0.1, 6.47, 5.54], [6.35, 2.33, 2.64], [1.09, 8.18, 1.49], [9.88, 9.87, 1.91], [1.04, 3.35, 10.75], [1.69, 4.66, 2.03], [5.89, 7.01, 7.8], [0.02, 8.36, 9.93], [1.2, 5.6, 7.71], [5.14, 8.22, 1.44], [0.99, 8.75, 6.22], [6.39, 5.99, 2.37], [2.94, 6.71, 5.27], [10.37, 10.39, 8.08], [8.42, 4.17, 3.75], [2.83, 8.93, 3.96], [6.58, 2.52, 5.33], [8.74, 0.69, 6.42], [2.26, 3.39, 6.41], [3.48, 9.72, 0.13], [9.16, 8.51, 6.1], [10.47, 8.39, 3.86], [7.88, 8.85, 3.06], [4.18, 1.11, 4.81], [8.82, 4.11, 9.71], [2.07, 0.86, 3.19], [0.61, 0.64, 10.09], [5.22, 7.77, 4.06], [10.51, 5.86, 3.16], [5.65, 5.8, 10.25], [3.98, 8.77, 6.35], [0.49, 5.99, 0.06]], "Si": [[6.38, 7.06, 9.42], [0.51, 4.6, 0.85], [0.01, 7.51, 0.44], [4.05, 5.57, 9.82], [0.69, 1.76, 3.53], [5.68, 5.4, 7.23], [8.31, 5.19, 8.59], [0.82, 0.51, 8.47], [4.34, 8.3, 10.76], [5.42, 1.44, 5.83], [8.83, 0.16, 7.93], [0.82, 2.61, 6.42], [3.43, 3.54, 7.54], [10.57, 8.06, 5.48], [2.65, 2.9, 10.53], [6.72, 1.67, 1.22], [3.61, 1.21, 8.27], [3.82, 8.02, 4.89], [5.13, 7.02, 2.58], [4.29, 0.36, 10.81], [9.88, 4.41, 3.04], [10.73, 5.41, 6.81], [9.32, 0.55, 2.27], [9.39, 8.42, 2.58], [3.34, 4.79, 1.8]], "Y": [[9.77, 2.26, 10.62], [2.51, 7.2, 7.46], [7.12, 9.48, 0.93], [9.42, 8.05, 8.38], [6.54, 2.46, 8.82], [8.86, 2.45, 5.17], [1.59, 6.85, 3.33], [7.8, 9.97, 5.09], [1.3, 10.51, 1.11], [6.13, 4.24, 3.87], [5.55, 9.53, 7.84], [4.16, 1.55, 2.69], [2.32, 10.59, 5.39], [8.0, 5.46, 0.72]]}}, "density": {"method": "The volume that VASP's r²SCAN+rVV10 gave after the learned potential's quench.", "known_error": "It was 4% from the measured density (root mean square) in 45 oxide glasses and dense films.", "g_per_cm3": 3.75}, "thermal_conductivity": {"method": "Calculated by the harmonic theory of Allen and Feldman, in r²SCAN+rVV10 without spin, by our plane-wave PAW DFT code. That relaxed the cell's atoms again at its volume, to 0.003 eV/Å, and found its force constants by perturbation theory, at 500 eV and Γ. They were interpolated to 4×4×4 wavevectors, with the long-ranged forces of the Born charges. A mode's diffusivity sums its couplings to the others by the heat flux, and we gave that sum's delta function a Gaussian's standard deviation of 1.4 meV, which is four spacings of the lower half of the modes. The modes have Bose–Einstein statistics, and the structure is frozen at every temperature. Anharmonicity, the long free paths of sound waves, any electrons' heat and a film's interfaces are left out.", "known_error": "It usually reads low, and it failed its check on films. For about 55 bulk oxide glasses at room temperature, it gave a median 0.8 of the measured value, and 0.65 to 1.1 for eight in ten. About a quarter of those were measured as diffusivities, which we multiplied by our own heat capacities. For 19 oxide and nitride films the median was 0.8 too, but that range was 0.5 to 1.6, and it predicted the changes between one laboratory's films no better than assuming none. In–Zn and In–Ga–Zn oxides read 0.45 to 0.75, and no oxide of Hf or Zr could be checked. Other temperatures are nearly unchecked, and the cold values can be much lower still, as Si₃N₄'s was at 100 K.", "at_300_k_w_per_m_k": 0.77, "along_x_y_and_z_at_300_k_w_per_m_k": [0.704, 0.835, 0.773], "by_temperature_w_per_m_k": {"100 K": 0.381, "150 K": 0.53, "200 K": 0.635, "250 K": 0.712, "300 K": 0.77, "400 K": 0.85, "500 K": 0.898, "600 K": 0.929}}, "dielectric_response": {"method": "Perturbation theory in r²SCAN+rVV10 by our DFT code, on a shifted 2×2×2 mesh, with the ions' part from the harmonic modes at Γ. One soft mode can dominate that part in a cell.", "known_error": "These weren't themselves checked against measurements. In 356 oxide cells both constants were a median 2% above those of a method in VASP, whose static constant erred by about 25% against measured oxides. That one was 1.6 to 1.8 times too high for five of nine films with much La or Zr, and only 0.4 to 0.6 of the four highest measured constants, those of Nb₂O₅, SrTa₂O₆, LaLuO₃ and a bismuth borate.", "electronic_dielectric_constant": 3.48, "static_dielectric_constant": 10.3, "mean_born_charges_e": {"N": -2.38, "O": -2.03, "Si": 3.16, "Y": 3.69}}, "run_times": ["r²SCAN+rVV10 relaxation, perturbation theory with a field and Allen–Feldman sums in our DFT code (100 atoms): 458 s on 16 vCPUs (AMD EPYC)."]}